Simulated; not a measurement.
{"formula": "BaIrAuBi2", "space_group": "P2_1/m", "property": "optical response and colour of a metal", "method": {"name": "r²SCAN+rVV10", "program": "dft", "known_error": "In our tests on 21 metals, its reflectance near 633 nm missed the measured one by 4 percentage points in the median, but by 19 to 28 in copper, TiN and AuAl₂, and in an earlier test by 38 in VN."}, "notes": ["The spectrum is that of independent particles, without local fields or spin–orbit coupling. The free electrons' damping isn't calculated, but taken as 0.1 eV. The transitions between bands are smeared by 0.1 eV, and their lifetimes, which would smooth peaks and dips, are left out.", "A reflectance is a flat surface's at normal incidence, and the colour is that of its mirror reflection in daylight. They and ε are means over polarisations. The film is free-standing and has that mean ε, and the sunlight is AM1.5G. The sphere is far smaller than the wavelength, and a value for a range is a mean over photon energy.", "r²SCAN+rVV10 puts the filled d bands of Au too high, so any transitions from them begin too low, in a true metal by some tenths of an eV.", "The lowest plasmon is taken as the first energy at which ε₁ rises through zero with an ε₂ under 2, or under 5 if that zero is sharp. The strongest peak of energy loss can lie far higher. Over 8 eV ε₁ often grazes zero, so the plasmon can be many eV wide, and another zero could have counted. Its energy hasn't been tested against measurement."], "structure": {"cell": {"a": 4.957, "b": 4.916, "c": 10.847, "beta": 91.35}, "sites": [["Ba", "2e", 0.2374, 0.25, 0.2462], ["Ir", "2e", 0.2551, 0.25, 0.6112], ["Au", "2e", 0.7947, 0.25, 0.9997], ["Bi", "2e", 0.2872, 0.25, 0.8578], ["Bi", "2e", 0.7495, 0.25, 0.5008]], "relaxed_in": "r²SCAN+rVV10", "starting_structure": "a calculated one from the Open Quantum Materials Database"}, "values": {"unscreened_plasma_energy_of_free_electrons_eV": 3.93, "least_unscreened_plasma_energy_over_polarisations_eV": 2.97, "polarisation_of_plasmon_and_onset": "in the direction in which the crystal conducts best", "lowest_plasmon_eV": 11.15, "interband_onset_eV": null, "reflectance_percent": {"450 nm": 45, "550 nm": 47, "633 nm": 50, "650 nm": 51}, "permittivity_at_633_nm": {"ε1": -0.63, "ε2": 15}, "interband_ε2": {"0.5 eV": 47, "0.75 eV": 26, "1 eV": 20, "1.25 eV": 18, "1.5 eV": 19, "2 eV": 14, "3 eV": 9.5, "5 eV": 8.7}, "plasmonic_quality_−ε1/ε2_at_633_nm": 0.04, "colour_CIELAB": {"L*": 74, "a*": 0, "b*": 3, "C*": 3}, "sunlight_absorbed_by_an_opaque_piece_percent": 47, "daylight_through_a_10_nm_film_percent": 32, "width_of_hyperbolic_range_eV": 0.0, "absorption_of_a_small_sphere_in_water_um2_per_um3": {"400 to 700 nm": 20, "700 to 1350 nm": 7.4}, "mean_interband_ε2_from_800_to_2500_nm": 24}, "ground_state": {"method": "r²SCAN+rVV10", "program": "dft", "energy_above_hull_meV_per_atom": 109, "magnetic_order": "none"}, "notes_on_the_results": {"notes": ["The free electrons' plasma energy is 3.93 eV (4.4 along b, 4.3 along a and 3.0 along c). The plasmon is given for light polarised in the direction in which the crystal conducts best. That polarisation's ε₁ first rises through zero at 1.46 eV, but with an ε₂ of 15 that is too damped to count as a plasmon. The lowest zero that is sharp, or has little loss, is the plasmon at 11.15 eV.", "For light polarised in the direction in which the crystal conducts best, the ε₂ of the transitions between bands is already over 1 at 0.3 eV, the lowest energy that is looked at, so no onset is given. A clear window, in which it stays under 1 just above the plasmon, is looked for only where the plasmon lies under 5 eV.", "At 633 nm, by axis, ε is −5.9 + 16i nearly perpendicular to the ab plane, 1.6 + 15i at 9° from a and 2.4 + 14i along b. Depending on the polarisation, the reflectance runs from 45 to 58%, a contrast of 13 points.", "The absorption of a small sphere of it in water has no strong, clear peak between 0.5 and 5 eV, but rises to 50 μm² per μm³ by 5 eV. The sphere's plasmon needs ε₁ near −3.5 and a small ε₂.", "From 1.62 eV to 2.50 eV, ε₁ is negative for one polarisation and positive for another, and that is the widest of several such stretches. But to count as hyperbolic it has to be larger in size than ε₂ in both, and no such range is 0.05 eV wide. Within that stretch it comes nearest at 2.08 eV, where ε is −3.9 + 13i at 14° from c and 2.8 + 14i along b."]}, "run_times": {"this_property": ["r²SCAN+rVV10 single point with independent-particle optics (10 atoms, 252 k-points, 126-point k-mesh for the optics, 171 bands, k·p interpolation between the k-points): 67 s on 16 vCPUs (Intel Xeon)."]}}